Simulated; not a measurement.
{"series": "SiH2Cl2* → SiH2Cl* + Cl* on TaSi₂(10-12)", "what_changes": "the layer that covers the face", "about": "These values are gathered from the members' own records, and the series may have further members that aren't given here. A pair of members is compared in the methods that have both. The methods disagree on it if two put it in opposite orders, each by more than any stated margin, and it's otherwise too close to tell if one is within that margin. Signs are counted likewise. A percentage is null where the mean size is within the margin. Agreement between methods doesn't show that they're right.", "quantities": [{"quantity": "the top above the free molecule, in eV", "methods_and_checks": ["Plane-wave PAW DFT. rev-vdW-DF2 made the structures and vibrations, from starts that learned potentials proposed, and r²SCAN+rVV10, optB88-vdW and RPBE are single points on those structures. optB88-vdW is close kin to rev-vdW-DF2, so their agreement shows little. RPBE has no dispersion, so it binds large fragments too weakly, to the slab and to each other. A star marks what is adsorbed. Energies are electronic, with no zero-point energy unless they say so. PET-MAD ran with D3 dispersion. A covered cell keeps its whole layer, and no barrier to getting through that is counted. Against 15 barriers of small molecules on Ru, Rh, Ir and NiAl, derived from measurements (three are those of functionals that match molecular beams, one of them RPBE), the mean absolute error was 0.41 eV (46% of the mean size) in rev-vdW-DF2, 0.50 (55%) in r²SCAN+rVV10, 0.35 (39%) in optB88-vdW and 0.16 (18%) in RPBE. On average rev-vdW-DF2 put the 7 from the gas 0.56 eV (77%) too low, the 5 splittings on the surface 0.29 eV (31%) too low and the 3 recombinations 0.28 eV (22%) too high. In rev-vdW-DF2, 29 differences between them of over 0.2 eV (0.87 on average) were 58% off, and 86% had the right sign. So rev-vdW-DF2 missed our pass mark (0.2 eV and 25%, with differences under 50% off and 85% right in sign). RPBE met it. Trends between faces are barely tested. No measured case had a halogen, a precursor or a large ligand, or was on Mo or a silicide. That check is of clean faces. Among spectators only two values were checked, water's binding among O on Ru and CO's barrier to burning among O on Rh (with 0.44 of a layer, against the measured 0.5), and the mean absolute error was 0.18 eV (20% of the mean size) in rev-vdW-DF2, 0.33 (37%) in r²SCAN+rVV10, 0.18 (21%) in optB88-vdW and 0.27 (30%) in RPBE. These are too few for a pass."], "members": [{"member": "none", "rev-vdW-DF2": -0.63, "r²SCAN+rVV10": -0.68, "optB88-vdW": -0.44, "RPBE": 0.28}, {"member": "N(CH3)2*, 6 in the cell, or 3.9 a nm²", "note": "Its own record lists doubts. ", "rev-vdW-DF2": 0.41, "r²SCAN+rVV10": 0.57, "optB88-vdW": 0.48, "RPBE": 1.91}, {"member": "I*, 10 in the cell, or 6.5 a nm²", "note": "Its own record lists doubts. ", "rev-vdW-DF2": 1.61, "r²SCAN+rVV10": 1.84, "optB88-vdW": 1.68, "RPBE": 3.18}, {"member": "Br*, 12 in the cell, or 7.9 a nm²", "note": "On the lowest proposed path DFT couldn't converge this step's saddle, so the barrier is only an estimate, which may be too high or too low. Its own record lists doubts. ", "rev-vdW-DF2": 1.98, "r²SCAN+rVV10": 2.2, "optB88-vdW": 2.18, "RPBE": 3.64}, {"member": "CH3*, 12 in the cell, or 7.9 a nm²", "note": "On the lowest proposed path DFT found no saddle, and its start relaxed straight to the products. Its own record lists doubts. ", "r²SCAN+rVV10": 1.77, "optB88-vdW": 1.97, "RPBE": 3.5}, {"member": "CH3O*, 12 in the cell, or 7.9 a nm²", "note": "Its own record lists doubts. ", "r²SCAN+rVV10": 0.01, "optB88-vdW": -0.03}, {"member": "Cl*, 14 in the cell, or 9.2 a nm²", "note": "On the lowest proposed path DFT couldn't converge this step's saddle, so the barrier is only an estimate, which may be too high or too low. Its own record lists doubts. ", "r²SCAN+rVV10": 2.66, "optB88-vdW": 2.64, "RPBE": 4.21}, {"member": "Si*, 18 in the cell, or 11.8 a nm²", "note": "Its own record lists doubts.", "rev-vdW-DF2": 0.13, "r²SCAN+rVV10": 0.21, "optB88-vdW": 0.06, "RPBE": 1.14}, {"member": "F*, 24 in the cell, or 15.7 a nm²", "note": "Its own record lists doubts. ", "r²SCAN+rVV10": 1.02, "optB88-vdW": 0.96, "RPBE": 1.94}, {"member": "Ta*, 27 in the cell, or 17.7 a nm²", "note": "Its own record lists doubts. ", "rev-vdW-DF2": -3.5, "r²SCAN+rVV10": -3.87, "optB88-vdW": -3.45, "RPBE": -2.76}]}]}